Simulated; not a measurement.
{"formula": "LuVO4", "space_group": "I4_1/amd", "property": "the electronic and static permittivities, Born charges and optical vibrations at Γ", "method": {"name": "the dielectric response, starting from the crystal as relaxed in PBE", "program": "our DFT code", "run_in": "PBE", "as_run": ["Our DFT code calculated the response to a field and the vibrations at Γ by perturbation theory in PBE, for the relaxed crystal."], "by_quantity": ["birefringence: PBE, of the electrons alone, at long wavelengths; in size", "refractive index: PBE, of the electrons alone, at long wavelengths"], "in_general": "Perturbation theory gives the electronic permittivity and, except in most magnets, the Born charges. Where it can't take the ground state's functional, another stands in. Harmonic vibrations give the ions' part. Against measurements, r²SCAN's electronic permittivity was typically 5% off (HSE06's 2%), at worst 31% high or 66% low, and the top frequency 3%. Across 120 crystals, r²SCAN's static permittivity was typically 4% off below 20, and 21% above. Our DFT code gives the electrons' response and force constants. A repeat uses VASP. Our own scripts take slopes where runs give only forces or Berry phases, impose symmetry and sum rules, find the modes, and apply Gonze and Lee's formulas."}, "notes": ["Our DFT code calculated the response to a field and the vibrations at Γ by perturbation theory in PBE, for the relaxed crystal."], "values": {"electronic_permittivity": 4.37, "static_permittivity": 13.0, "refractive_index": 2.09, "birefringence": 0.195, "lowest_optical_vibration_at_Γ_in_cm⁻¹": 99, "highest_vibration_at_Γ_without_the_longitudinal_shift_in_cm⁻¹": 883, "highest_vibration_at_Γ_with_the_longitudinal_shift_in_cm⁻¹": 930}, "structure": {"origin_choice": 2, "cell": {"a": 7.092, "c": 6.257}, "sites": [["Lu", "4a", 0, 0.75, 0.125], ["V", "4b", 0, 0.25, 0.375], ["O", "16h", 0, 0.0634, 0.1999]], "relaxed_in": "PBE", "starting_structure": "a measured one from the Crystallography Open Database"}, "notes_on_the_results": {"notes": ["Electronic permittivity ε∞, with the ions held: 4.09 in the plane of a and b and 4.92 along c, with a mean of 4.37. Well below the gap and above the vibrations, the mean gives a refractive index of 2.090, and the birefringence is 0.195, with the higher index for a field along c.", "Born charges in e, as means over directions: Lu +4.37, V +3.76 (principal values +3.33, +3.33 and +4.64), O −2.03 (principal values −3.87, −1.45 and −0.78).", "Static permittivity, with the ions free and the cell held: 10.5 in the plane of a and b and 18.1 along c, with a mean of 13.0. Of the 8.64 that the ions add to the mean, 3.79 comes from the vibration at 174 cm⁻¹ (kinetic energy 50% O, 37% Lu and 12% V), 2.79 from that at 169 cm⁻¹ (35% Lu, 33% O and 32% V) and 1.02 from that at 766 cm⁻¹ (68% O and 32% V). The polar vibrations' mean frequency, weighted by what each adds and taken over inverse squares, is 192 cm⁻¹.", "Optical vibrations at Γ, without the longitudinal shift, run from 99 to 883 cm⁻¹, and number 33. The lowest one's kinetic energy is 86% Lu, and the highest one's 100% O. With the field that a long polar wave brings, the highest frequency in any direction is 930 cm⁻¹, and that vibration's kinetic energy is 66% O and 34% V."]}, "run_times": {"this_calculation": ["Our DFT code, PBE DFPT Γ-point phonons, permittivity and Born charges with their ground state (12 atoms, 5×5×5 k-mesh, 6×6×6 k-mesh for the field's response in a reduced basis): 66 s on 16 vCPUs (AMD EPYC)."]}}